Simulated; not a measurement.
{"formula": "La2Zn6In", "space_group": "P-3m1", "property": "orbital make-up of the electronic states", "method": {"name": "r²SCAN, with Löwdin's projections of the states", "program": "our DFT code", "known_error": "In our tests on 61 crystals, our DFT code and VASP agreed within 0.05 eV on a centre and 1 point on a share nine times in ten, but another choice of orbitals often changes a share by 10 to 60% of itself, and typically moves a centre by 0.1 eV, or by 0.3 for an early metal's d and 0.7 for a metal's p."}, "notes": ["Our DFT code projects the states on free atoms' orbitals, made orthogonal by Löwdin's method, and our own script averages over energy, so counts and shares are approximate.", "A shell's centre is the mean energy of the middle 80% of its filled states, over all its element's atoms, and its marks are the means around their 10% and 90% points. Its count includes its share of the bonds, so a formally empty shell has one too.", "In our tests against measurement (in arXiv:1505.05245 and arXiv:2007.11150), r²SCAN put the d states of Zn and Cd 1.6 to 3.2 eV too high.", "Energies are from the Fermi level, and states are counted down to −12 eV, or −17 for La 5d, Zn 3d, In 5s and In 5p. A shell may have gaps between its marks, so its centre is a mean and needn't be a level. Weight in a distant band can pull a mark far out, and the centre too.", "Densities of states are of both spins, and are converged to about 5%, except beside narrow peaks and in dips. Those at the Fermi level are averaged over about 0.1 eV, so beside a steep edge they take in its tail.", "The rest of the states lies in shells that aren't named, such as most elements' outer s, or in no orbital, as between the atoms. Most metals' empty p shells aren't projected on, so their neighbours' counts and shares take in part of that weight.", "The d shell of La is wide enough to take in part of the neighbours' states, so its weight in the filled states and at the Fermi level can be too high.", "The f shell of La is empty in the free atom, so its count is mixed in from other states, and its weight in the filled states and at the Fermi level depends much on the projection.", "These states are calculated without spin–orbit coupling, which would split In 5p."], "values": {"filled_shells": {"La 5d": {"electrons_per_atom": 2.8, "centre_eV": -2.04, "lower_mark_eV": -6.1, "upper_mark_eV": -0.2}, "La 4f": {"electrons_per_atom": 0.2, "centre_eV": -1.3, "lower_mark_eV": -4.8, "upper_mark_eV": -0.2}, "Zn 3d": {"electrons_per_atom": 10.0, "centre_eV": -7.45, "lower_mark_eV": -7.9, "upper_mark_eV": -7.0}, "In 5s": {"electrons_per_atom": 1.4, "centre_eV": -5.84, "lower_mark_eV": -8.1, "upper_mark_eV": -2.3}, "In 5p": {"electrons_per_atom": 2.9, "centre_eV": -2.4, "lower_mark_eV": -5.9, "upper_mark_eV": -0.6}}, "states_at_the_fermi_level_per_eV_per_atom": 0.54, "mean_states_per_eV_per_atom_in_ranges_from_the_fermi_level": {"−1.5 to 0 eV": 0.5, "−0.3 to 0 eV": 0.54, "0 to 0.3 eV": 0.58, "0 to 1.5 eV": 0.46}, "shares_at_the_fermi_level_percent": {"La 5d": 54, "In 5p": 7, "La 4f": 5, "Zn 3d": 1, "In 5s": 1, "the rest": 33}, "states_at_the_fermi_level_per_eV_per_atom_of_its_element": {"La 5d": 1.32, "La 4f": 0.11, "Zn 3d": 0.009, "In 5s": 0.038, "In 5p": 0.32}}, "structure": {"cell": {"a": 5.971, "c": 5.945}, "sites": [["La", "2d", "1/3", "2/3", 0.1606], ["Zn", "6i", 0.183, 0.817, 0.647], ["In", "1a", 0, 0, 0]], "relaxed_in": "r²SCAN", "starting_structure": "a calculated one from the Alexandria database"}, "ground_state": {"method": "r²SCAN", "program": "our DFT code", "energy_above_hull_meV_per_atom": 63, "magnetic_order": "none"}, "notes_on_the_results": {"notes": ["Within 1.5 eV of the Fermi level the density of states, per eV and atom and averaged over about 0.1 eV, is highest (0.61) at −0.30 eV. It stays above half of that from −2.08 to +1.03 eV, which reaches beyond those 1.5 eV. Within 1.5 eV of the Fermi level it is lowest (0.25) at +1.15 eV."]}, "run_times": {"this_property": ["Our DFT code, r²SCAN single point with density of states (9 atoms, 294 k-points, 1,859-point k-mesh for the density of states): 20 s on 16 vCPUs (AMD EPYC)."]}}